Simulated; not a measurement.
{"formula": "KTcO4", "space_group": "I4_1/a", "property": "band gap under pressure", "method": {"name": "r²SCAN, from cells of slightly less and more volume with the shape and atoms relaxed, at 0 K", "program": "dft", "known_error": "In our tests of r²SCAN on nine mostly stiff crystals without moments, the gap's dE/d ln V was on average 1.0 eV from the measured one and its dE/dP 7 meV per GPa, though a soft crystal's error per GPa can be many times that."}, "notes": ["The remaining notes are on the crystal's structure and ground state.", "The gap in r²SCAN is typically 20 to 30% too narrow, by our tests."], "caution": "The crystal's structure or ground state is in some doubt; see the notes after the results.", "values": {"gap_slope_with_pressure_meV_per_GPa": -43.1, "gap_slope_with_log_volume_eV": 1.08, "least_direct_gap_slope_with_log_volume_eV": 1.08, "hydrostatic_bulk_modulus_GPa": 25.1}, "structure": {"origin_choice": 2, "cell": {"a": 5.657, "c": 12.62}, "sites": [["K", "4a", 0, 0.25, 0.125], ["Tc", "4b", 0, 0.25, 0.625], ["O", "16f", 0.1198, 0.0314, 0.7024]], "relaxed_in": "r²SCAN", "starting_structure": "a calculated one from the Materials Project"}, "ground_state": {"method": "r²SCAN", "program": "dft", "energy_above_hull_meV_per_atom": 0, "band_gap_eV": 3.73, "magnetic_order": "none"}, "notes_on_the_results": {"notes": ["With 2% less and more volume (steps of 0.02 in ln V), and the shape and atoms relaxed, the pressure changes by +0.52 and −0.48 GPa, which is a bulk modulus of 25.1 GPa. Each 1% of volume changes a by 0.33% and c by 0.35%.", "The r²SCAN gap changes by −23 meV when squeezed and by +20 meV when stretched, so dE/d ln V is 1.08 eV and dE/dP is −43.1 meV per GPa.", "The gap stays direct, so the least direct gap has nearly the same slope.", "The remaining notes are on the crystal's structure and ground state.", "Learned potentials relaxed some other structures of this formula and put them higher, and DFT didn't calculate them, so one may still be lower."]}, "run_times": {"this_property": ["r²SCAN relaxation in a fixed cell, 3 runs (12 atoms, 200 k-points): from 6 s (1 step) to 17 s (3 steps) on 4 vCPUs, summing to 38 s.", "r²SCAN relaxation in a fixed cell, 2 runs (12 atoms, 200 k-points): 7 s (1 step) and 12 s (2 steps) on 16 vCPUs (AMD EPYC).", "r²SCAN single point with band energies, 3 runs (12 atoms, 4×4×4 k-mesh, bands at 44 k-points): 10 to 11 s each on 4 vCPUs (AMD EPYC), summing to 32 s.", "Together these used 9.7 vCPU-minutes."]}}